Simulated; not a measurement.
{"reaction": "In(OtBu)3 + H2S → In(OtBu)2(SH) + tBuOH", "what": "Exchange of OtBu in tris(tert-butoxo)indium with H2S, in the gas", "ligands": {"OtBu": "tert-butoxo", "SH": "sulfanyl"}, "about": "Each species is calculated as one uncharged molecule in vacuum, in its lowest form found, whatever its form in a real solid, liquid or vapour. Molecules are chosen to fill series, and some have never been made.", "series": ["Exchange of OtBu in M(OtBu)3 with H2S, in the gas", "Exchange of X in InX3 with H2S, in the gas", "Exchange of OtBu in In(OtBu)3 with a co-reactant, in the gas"], "method": {"program": "The DFT code, in Gaussian basis sets, with all electrons and scalar relativity (X2C).", "structures": "Shapes, conformers and spins were searched with the learned potential OrbMol-v2. The lowest few of each spin were then relaxed in PBE0-D3(BJ), which also gave the harmonic vibrations. That used x2c-TZVPPall on C and H, and the energies' basis on other atoms.", "energies": "Single points on those structures, each with a search for lower electronic states, in x2c-TZVPPall (quadruple zeta from K on) with added diffuse functions, and with no counterpoise correction. Open shells are unrestricted, and so is a singlet where that lowers it. Each species has the spin that is lowest in ωB97M-V, which is the main method. ωB97M(2) is a double hybrid.", "CCSD(T)": "On restricted Hartree–Fock orbitals, in x2c-TZVPPall, plus MP2's change on going to x2c-QZVPPall with added diffuse functions. Hf to Hg instead have cc-pwCVTZ-PP and cc-pwCVQZ-PP, with core potentials. The valence is correlated, with any shells just under it, and the rest is frozen. It isn't extrapolated to a complete basis.", "thermal_terms": "An ideal gas at 1 bar, of rigid rotors with PBE0-D3(BJ)'s unscaled harmonic vibrations. The entropy of modes under about 100 cm⁻¹ is damped by Grimme's formula. Only one conformer counts, so entropies and free energies of floppy molecules are rough. All the methods share these terms, and the spin–orbit shift.", "charges_and_bond_orders": "Intrinsic charges and spin populations come from the DFT code's own form of intrinsic atomic orbitals, and bond orders are Wiberg–Mayer indices in similar orbitals.", "spin_orbit_coupling": "Its shift is that of self-consistent two-component PBE0, in a triple-zeta basis with spin–orbit core potentials on heavy atoms. A light degenerate radical has its first-order lowering instead, and a free F, Cl or Br atom has its hydride's shift plus that lowering (an atom's from the DFT code's built-in PBE atom)."}, "check_against_measurements": "This reaction counts as unchecked, as the check had too few cases like it. On 30 measured exchange enthalpies (nearly all the mean, per ligand, of replacing all of a centre's halides, methyls or hydrides with HF or water), ωB97M-V is off by a mean of 5 kJ/mol (11%), and passes the marks that were set beforehand.", "check_of_the_search": "Of 139 random reactions that were searched again, with 2.5 times the effort and other random starts, 0 of 263 species and 2 of 32 saddles came out over 4 kJ/mol lower. The largest fall in a barrier was 41 kJ/mol (13%). The reaction enthalpies moved by a mean of 0.1 kJ/mol (0.04%). That leaves out 1 whose repeat hadn't ended.", "products_less_reactants": {"enthalpy_at_298_K_kJ_per_mol": {"ωB97M-V": -52.5, "PBE0-D3(BJ)": -60.6, "r²SCAN-D4": -50.9, "ωB97M(2)": -49.2, "CCSD(T)": -48.6}, "agreement": "The 5 values agree on its sign. They span 12 kJ/mol, or 23% of ωB97M-V's.", "its_parts_kJ_per_mol": {"ωB97M-V electronic energy": -61.1, "spin–orbit shift": -0.1, "PBE0-D3(BJ) zero-point energy": 11.5, "heating to 298 K": -2.9}, "PBE0-D3(BJ)_entropy_at_298_K_J_per_mol_K": 40, "ωB97M-V_Gibbs_energy_at_1_bar_kJ_per_mol": {"298 K": -64, "500 K": -75, "700 K": -86}, "D3(BJ)_dispersion's_part_of_PBE0's_value_kJ_per_mol": 6.9}, "barrier": {"path": "One step, in the reactant's spin, in which one molecule of the co-reactant binds to the centre, and passes a hydrogen to the leaving ligand's donor atom. No other mechanism was searched, and one may be faster. Any complex of the two reactants isn't calculated here. Where a Lewis acid meets a base such as NH3 or H2O, the barrier from their complex can be higher by 100 kJ/mol or more.", "search": "It's the lowest found in 48 tries with the learned potential OrbMol-v2, refined in PBE0-D3(BJ). Only the potential's own saddle, which lies close by, was followed downhill to both sides.", "check_against_measurements": "This kind of step is unchecked, as the check had no such case. A check on 9 measured activation energies (of β-hydride elimination from alkyls of B, Al and Ga, and of the decay of SiH4, Si2H6 and GeH4) missed its marks, as only 5 gave a saddle in PBE0. With ωB97M-V added for such saddles, 9 of the same cases give one, and ωB97M-V is off by a mean of 10 kJ/mol (6.3%), and most on Si2H6, whose saddle lies under its products. Its changes between like molecules are 83% off, and too few are clear for a verdict.", "notes": ["The saddle lies below the separate reactants, which first bind to each other."], "from_the_separate_reactants_to_the_saddle_without_tunnelling": {"enthalpy_at_298_K_kJ_per_mol": {"ωB97M-V": -43.4, "PBE0-D3(BJ)": -52.0, "r²SCAN-D4": -53.8, "ωB97M(2)": -41.6}, "agreement": "The 4 values agree on its sign. They span 12 kJ/mol, or 28% of ωB97M-V's.", "its_parts_kJ_per_mol": {"ωB97M-V electronic energy": -43.4, "spin–orbit shift": 0.1, "PBE0-D3(BJ) zero-point energy": 4.1, "heating to 298 K": -4.2}, "PBE0-D3(BJ)_entropy_at_298_K_J_per_mol_K": -153, "ωB97M-V_Gibbs_energy_at_1_bar_kJ_per_mol": {"298 K": 2, "500 K": 34, "700 K": 66}, "D3(BJ)_dispersion's_part_of_PBE0's_value_kJ_per_mol": -18.6}, "saddle_in_PBE0-D3(BJ)": {"imaginary_wavenumber_cm⁻¹": 168, "breaking": [{"bond": "S–H", "length_Å": 1.433, "order": 0.76}, {"bond": "In–O", "length_Å": 2.064, "order": 0.57}], "forming": [{"bond": "O–H", "length_Å": 1.605, "order": 0.17}, {"bond": "In–S", "length_Å": 2.697, "order": 0.42}], "moving_hydrogen's_intrinsic_charge_e": 0.2, "centre's_intrinsic_charge_e": 1.18, "atoms_Å": "In 0.000 0.000 0.000; C 0.439 1.883 -2.723; C 1.464 2.067 -1.610; C 2.847 2.298 -2.203; C 1.064 3.242 -0.725; O 1.569 0.890 -0.829; H -0.566 1.763 -2.305; H 0.684 1.002 -3.319; H 0.410 2.751 -3.386; H 3.582 2.400 -1.403; H 2.869 3.203 -2.815; H 3.134 1.448 -2.824; H 1.043 4.178 -1.287; H 0.066 3.081 -0.309; H 1.773 3.348 0.098; C -3.091 -0.102 1.831; C -2.557 1.201 1.248; C -1.626 1.877 2.245; C -3.700 2.134 0.877; O -1.842 0.929 0.049; H -3.657 0.079 2.747; H -2.267 -0.780 2.067; H -3.756 -0.591 1.115; H -0.810 1.202 2.526; H -2.155 2.143 3.162; H -1.202 2.787 1.817; H -4.304 2.383 1.752; H -4.347 1.659 0.136; H -3.309 3.057 0.447; C 2.300 -2.293 0.730; C 1.503 -1.727 1.899; C 2.238 -0.536 2.504; C 1.280 -2.801 2.955; O 0.213 -1.329 1.466; H 3.276 -2.662 1.051; H 1.754 -3.120 0.270; H 2.476 -1.521 -0.027; H 2.403 0.236 1.746; H 3.214 -0.825 2.898; H 1.650 -0.109 3.319; H 2.228 -3.165 3.355; H 0.686 -2.397 3.777; H 0.737 -3.643 2.523; S -1.575 -1.254 -1.794; H -2.188 -0.214 -1.023; H -1.864 -2.186 -0.870"}}, "rates": {"method": "Transition-state theory for this one path, with no tunnelling or recrossing, for a free precursor molecule in 100 Pa of the co-reactant. It's capped where the step or its reverse would outrun the collisions of hard spheres 5 Å across. Where the two bind by over about 90 kJ/mol, most of the precursor can be held as their complex, and reacts more slowly than this. It's the forward rate alone, in the high-pressure limit, so a small molecule at a reactor's pressure can be far slower, and a surface far faster. The rates aren't checked against measurements, and an error of 10 kJ/mol changes one 8-fold at 300 °C. The methods share their entropies, whose error can be tenfold too, and isn't in the spread.", "200 °C": {"log10_of_the_rate_per_s": {"ωB97M-V": 6.7, "PBE0-D3(BJ)": 6.8, "r²SCAN-D4": 6.8, "ωB97M(2)": 6.5}, "spread_across_methods_in_powers_of_ten": 0.4, "at the cap that the reactants' meeting sets": ["PBE0-D3(BJ)", "r²SCAN-D4"], "in_ωB97M-V": {"set_by": "the saddle", "ΔH_kJ_per_mol": -43, "log10_of_the_prefactor_of_exp(−ΔH/RT)_per_s": 1.9}}, "300 °C": {"log10_of_the_rate_per_s": {"ωB97M-V": 5.9, "PBE0-D3(BJ)": 6.7, "r²SCAN-D4": 6.8, "ωB97M(2)": 5.7}, "spread_across_methods_in_powers_of_ten": 1.1, "at the cap that the reactants' meeting sets": ["r²SCAN-D4"], "in_ωB97M-V": {"set_by": "the saddle", "ΔH_kJ_per_mol": -42, "log10_of_the_prefactor_of_exp(−ΔH/RT)_per_s": 2.0}}, "400 °C": {"log10_of_the_rate_per_s": {"ωB97M-V": 5.4, "PBE0-D3(BJ)": 6.0, "r²SCAN-D4": 6.2, "ωB97M(2)": 5.2}, "spread_across_methods_in_powers_of_ten": 1.0, "in_ωB97M-V": {"set_by": "the saddle", "ΔH_kJ_per_mol": -42, "log10_of_the_prefactor_of_exp(−ΔH/RT)_per_s": 2.1}}}, "species": [{"species": "In(OtBu)3", "name": "tris(tert-butoxo)indium", "formula": "C12H27InO3", "spin": "singlet", "starts_relaxed": {"by the learned potential": 48, "by DFT, until clearly higher": 1}, "in_PBE0-D3(BJ)": {"bonds_to_the_centre": [{"ligand": "OtBu", "count": 3, "distances_Å": {"In–O": 1.98}, "bond_order": 0.78, "relaxed_force_constant_N_per_m": 287, "ligand's_intrinsic_charge_e": -0.43}], "angles_degrees": {"O–In–O": [120]}, "centre's_charge_e": {"intrinsic": 1.28, "Bader": 1.81}, "dipole_moment_D": 0.01, "highest_filled_level_eV": -7.45, "orbital_gap_eV": 6.08, "zero_point_energy_kJ_per_mol": 986.5, "entropy_at_298_K_J_per_mol_K": 637, "strongest_harmonic_infrared_bands_[cm⁻¹,km/mol]": [[977, 414], [1215, 441], [1388, 125], [3107, 149], [3134, 240]], "atoms_Å": "In 0.000 0.000 0.000; C 0.188 1.139 -3.162; C 1.326 1.484 -2.210; C 2.648 1.540 -2.961; C 1.049 2.815 -1.521; O 1.476 0.457 -1.239; H -0.766 1.106 -2.625; H 0.369 0.166 -3.623; H 0.092 1.883 -3.955; H 3.462 1.764 -2.269; H 2.627 2.309 -3.736; H 2.853 0.577 -3.431; H 0.990 3.633 -2.243; H 0.094 2.780 -0.987; H 1.846 3.041 -0.810; C -3.227 -0.786 0.564; C -2.797 0.662 0.768; C -2.381 0.888 2.216; C -3.926 1.609 0.387; O -1.720 0.976 -0.104; H -4.095 -1.035 1.179; H -2.420 -1.469 0.846; H -3.487 -0.955 -0.483; H -1.573 0.202 2.494; H -3.211 0.711 2.902; H -2.036 1.915 2.350; H -4.807 1.440 1.009; H -4.203 1.460 -0.658; H -3.604 2.644 0.511; C 1.758 -2.869 0.137; C 1.471 -2.143 1.445; C 2.606 -1.182 1.774; C 1.278 -3.143 2.577; O 0.245 -1.431 1.346; H 2.665 -3.474 0.208; H 0.925 -3.527 -0.116; H 1.906 -2.152 -0.676; H 2.752 -0.467 0.958; H 3.550 -1.713 1.916; H 2.379 -0.634 2.690; H 2.178 -3.743 2.728; H 1.048 -2.618 3.505; H 0.448 -3.812 2.347"}}, {"species": "H2S", "name": "hydrogen sulfide", "formula": "H2S", "smiles": "S", "spin": "singlet"}, {"species": "In(OtBu)2(SH)", "name": "bis(tert-butoxo)(sulfanyl)indium", "formula": "C8H19InO2S", "spin": "singlet", "starts_relaxed": {"by the learned potential": 40, "by DFT, until clearly higher": 2}, "in_PBE0-D3(BJ)": {"bonds_to_the_centre": [{"ligand": "OtBu", "count": 2, "distances_Å": {"In–O": 1.982}, "bond_order": 0.76, "relaxed_force_constant_N_per_m": 283, "ligand's_intrinsic_charge_e": -0.44}, {"ligand": "SH", "count": 1, "distances_Å": {"In–S": 2.371}, "bond_order": 1.02, "relaxed_force_constant_N_per_m": 188, "ligand's_intrinsic_charge_e": -0.23}], "angles_degrees": {"O–In–O": [117], "O–In–S": [117, 127]}, "centre's_charge_e": {"intrinsic": 1.1, "Bader": 1.64}, "dipole_moment_D": 1.0, "highest_filled_level_eV": -7.45, "orbital_gap_eV": 5.9, "zero_point_energy_kJ_per_mol": 681.6, "entropy_at_298_K_J_per_mol_K": 560, "strongest_harmonic_infrared_bands_[cm⁻¹,km/mol]": [[980, 273], [1217, 298], [1388, 84], [3108, 74], [3135, 158]], "atoms_Å": "In 0.000 0.000 0.000; C -2.715 -3.132 1.057; C -1.883 -1.899 1.382; C -0.858 -2.227 2.460; C -2.789 -0.762 1.839; O -1.227 -1.546 0.175; H -3.261 -3.481 1.935; H -2.067 -3.937 0.706; H -3.431 -2.901 0.267; H -0.253 -1.348 2.704; H -1.339 -2.558 3.382; H -0.192 -3.020 2.114; H -2.205 0.132 2.077; H -3.349 -1.034 2.736; H -3.501 -0.511 1.051; C -0.925 -0.554 -3.214; C 0.560 -0.573 -2.876; C 1.374 -0.014 -4.035; C 1.009 -1.992 -2.549; O 0.820 0.286 -1.774; H -1.139 -1.159 -4.098; H -1.251 0.469 -3.411; H -1.512 -0.962 -2.385; H 2.434 -0.007 -3.778; H 1.066 1.010 -4.249; H 1.237 -0.615 -4.936; H 2.064 -1.995 -2.270; H 0.877 -2.657 -3.405; H 0.419 -2.398 -1.722; S 0.583 1.541 1.705; H 1.386 2.229 0.876"}}, {"species": "tBuOH", "name": "tert-butanol", "formula": "C4H10O", "smiles": "CC(C)(C)O", "spin": "singlet"}], "run_times": ["search over shapes, conformers and spins, with the learned potential OrbMol-v2, 4 runs (3 to 43 atoms): 17 to 438 s each on 4 vCPUs (AMD EPYC).", "PBE0-D3(BJ) relaxations and vibrations, in the DFT code, 2 runs (31 to 43 atoms): 338 to 503 s each on 16 vCPUs (AMD EPYC).", "single points in four functionals, with PBE0's charges and bond orders, in the DFT code, 3 runs (31 to 46 atoms): 161 to 508 s each on 16 vCPUs (AMD EPYC).", "PBE0-D3(BJ) relaxations and vibrations, in the DFT code, 2 runs (3 to 15 atoms): 8 to 30 s each on 4 vCPUs (AMD EPYC).", "single points in four functionals, with PBE0's charges and bond orders, in the DFT code, 2 runs (3 to 15 atoms): 10 to 38 s each on 4 vCPUs (AMD EPYC).", "PBE0 single points without and with spin–orbit coupling, in the DFT code, 2 runs (43 to 46 atoms): 34 to 51 s each on 16 vCPUs (AMD EPYC).", "CCSD(T) in a triple-zeta basis, and MP2 in a quadruple-zeta one, in the DFT code, 2 runs (31 to 43 atoms): 48 to 175 s each on one H200.", "PBE0 single points without and with spin–orbit coupling, in the DFT code, 2 runs (3 to 15 atoms): 3 to 5 s each on 4 vCPUs (AMD EPYC).", "CCSD(T) in a triple-zeta basis, and MP2 in a quadruple-zeta one, in the DFT code (3 atoms): 7 s on 4 vCPUs (AMD EPYC).", "PBE0 single points without and with spin–orbit coupling, in the DFT code (31 atoms): 46 s on 8 vCPUs (AMD EPYC).", "CCSD(T) in a triple-zeta basis, and MP2 in a quadruple-zeta one, in the DFT code (15 atoms): 28 s on 16 vCPUs (AMD EPYC).", "search for the saddle point, with the learned potential OrbMol-v2 (46 atoms): 2,834 s on 4 vCPUs (AMD EPYC).", "PBE0-D3(BJ) saddle search and vibrations, in the DFT code (46 atoms): 727 s on 16 vCPUs (AMD EPYC)."]}